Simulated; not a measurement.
{"formula": "ScMn2Si2", "space_group": "I4/mmm", "property": "altermagnetism and spin splitting", "method": {"name": "r²SCAN", "program": "dft", "known_error": "Its classing of a given order agreed with a second analysis for all 137 antiferromagnets in our tests, so it is as sure as the calculated order and structure."}, "notes": ["The remaining notes are on the crystal's structure and ground state.", "r²SCAN can give a metal moments that are too large, or that the real one lacks, and can choose the wrong order."], "values": {"is_altermagnet": false, "largest_spin_moment_within_a_sphere_μB": 2.35}, "structure": {"cell": {"a": 3.761, "c": 10.376}, "sites": [["Sc", "2a", 0, 0, 0], ["Mn", "4d", 0, 0.5, 0.25], ["Si", "4e", 0, 0, 0.387]], "relaxed_in": "r²SCAN", "starting_structure": "a calculated one from the Open Quantum Materials Database"}, "ground_state": {"method": "r²SCAN", "program": "dft", "energy_above_hull_meV_per_atom": 0, "magnetic_order": "antiferromagnetic"}, "notes_on_the_results": {"notes": ["In the calculated order, spins are parallel out to 3.76 Å, and opposed in all of the Mn–Mn pairs at 5.19 Å and in none at 5.32 Å. The real crystal's pattern can be another.", "It isn't an altermagnet, since a translation takes one spin's atoms to the other's, which makes the two spins' bands the same at every k-point. None of the orders that were searched is one."]}}